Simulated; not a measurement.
{"formula": "YPdCu4", "space_group": "F-43m", "property": "orbital make-up of the electronic states", "method": {"name": "r²SCAN, with Löwdin's projections of the states", "program": "our DFT code", "known_error": "In our tests on 61 crystals, our DFT code and VASP agreed within 0.05 eV on a centre and 1 point on a share nine times in ten, but another choice of orbitals often changes a share by 10 to 60% of itself, and typically moves a centre by 0.1 eV, or by 0.3 for an early metal's d and 0.7 for a metal's p."}, "notes": ["Our DFT code projects the states on free atoms' orbitals, made orthogonal by Löwdin's method, and our own script averages over energy, so counts and shares are approximate.", "A shell's centre is the mean energy of the middle 80% of its filled states, over all its element's atoms, and its marks are the means around their 10% and 90% points. Its count includes its share of the bonds, so a formally empty shell has one too.", "Energies are from the Fermi level, and states are counted down to −12 eV, or −17 for Y 4d. A shell may have gaps between its marks, so its centre is a mean and needn't be a level. Weight in a distant band can pull a mark far out, and the centre too.", "Densities of states are of both spins, and are converged to about 5%, except beside narrow peaks and in dips. Those at the Fermi level are averaged over about 0.1 eV, so beside a steep edge they take in its tail.", "The d shell of Y is wide enough to take in part of the neighbours' states, so its weight in the filled states and at the Fermi level can be too high."], "caution": "Some of these results are doubtful; see the notes after them.", "structure": {"cell": {"a": 7.014}, "sites": [["Y", "4a", 0, 0, 0], ["Pd", "4c", 0.25, 0.25, 0.25], ["Cu", "16e", 0.6239, 0.6239, 0.6239]], "relaxed_in": "r²SCAN", "starting_structure": "a calculated one, made by putting other elements into a structure from the Materials Project or the Crystallography Open Database and relaxing it with the learned potential PET-OMat"}, "values": {"filled_shells": {"Y 4d": {"electrons_per_atom": 2.4, "centre_eV": -2.83, "lower_mark_eV": -5.4, "upper_mark_eV": -0.3}, "Pd 4d": {"electrons_per_atom": 9.4, "centre_eV": -2.77, "lower_mark_eV": -4.4, "upper_mark_eV": -1.6}, "Cu 3d": {"electrons_per_atom": 9.7, "centre_eV": -3.19, "lower_mark_eV": -4.4, "upper_mark_eV": -2.0}}, "states_at_the_fermi_level_per_eV_per_atom": 0.65, "mean_states_per_eV_per_atom_in_ranges_from_the_fermi_level": {"−1.5 to 0 eV": 0.37, "−0.3 to 0 eV": 0.46, "0 to 0.3 eV": 0.64, "0 to 1.5 eV": 0.33}, "shares_at_the_fermi_level_percent": {"Y 4d": 36, "Cu 3d": 19, "Pd 4d": 3, "the rest": 42}, "states_at_the_fermi_level_per_eV_per_atom_of_its_element": {"Y 4d": 1.42, "Pd 4d": 0.13, "Cu 3d": 0.18}}, "ground_state": {"method": "r²SCAN", "program": "our DFT code", "energy_above_hull_meV_per_atom": 0, "magnetic_order": "none"}, "notes_on_the_results": {"notes": ["Within 1.5 eV of the Fermi level the density of states, per eV and atom and averaged over about 0.1 eV, is highest (0.71) at +0.05 eV. It stays above half of that from −0.23 to +0.33 eV. Within 1.5 eV of the Fermi level it is lowest (0.031) at the upper end of that range.", "The rest of the states lies in shells that aren't named, such as most elements' outer s, or in no orbital, as between the atoms. At the Fermi level it is so large that the named shells are a poor description. Most metals' empty p shells aren't projected on, so their neighbours' counts and shares take in part of that weight.", "The remaining notes are on the crystal's structure and ground state.", "Learned potentials relaxed some other structures of this formula and put them higher, and DFT didn't calculate them, so one may still be lower."]}, "run_times": {"this_property": ["Our DFT code, r²SCAN single point with density of states (6 atoms, 9×9×9 k-mesh, 16×16×16 k-mesh for the density of states): 29 s on 4 vCPUs (AMD EPYC)."]}}